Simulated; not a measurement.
{"formula": "Fe5Rh3", "space_group": "Cmmm", "property": "magnetocrystalline anisotropy and orbital moments", "method": {"name": "r²SCAN with spin–orbit coupling, in the projected form, by second variation, summed by tetrahedra, without the spins' canting", "program": "dft", "known_error": "On 20 ferromagnetic metals in our tests, given their measured structures and orders, it had the measured easy direction for 16 and the anisotropy constant within a factor of two for 10, but another order can reverse its sign. r²SCAN has no unique form for spins that can tilt. On 60 random magnets with small cells, in the DFT code but with smearing, older PAW data and coarser k-meshes, the spin–orbit part in its multicollinear form, which we trust less, differed from the projected form's by a median of 21%, and had the other sign for 6."}, "notes": ["The anisotropy field is 2K/M, the magnetic hardness is √(K/μ₀M²), and the bound on the energy product is for a coercivity as large as that field.", "The anisotropy is for 0 K, and includes the dipolar energy. We haven't tested the orbital moments against measurements.", "An element's sites are numbered as they come in the structure.", "The remaining notes are on the crystal's structure and ground state.", "r²SCAN can give a metal moments that are too large, or that the real one lacks, and can choose the wrong order."], "caution": "The crystal's structure or ground state is in some doubt; see the notes after the results.", "values": {"anisotropy_constant_MJ_per_m3": 0.086, "anisotropy_energy_meV_per_magnetic_atom": 0.011, "easy_axis": "c", "hard_axis": "b", "direction_is_clear_of_the_k_point_error": true, "anisotropy_field_T": 0.1, "magnetic_hardness_parameter": 0.16, "bound_on_the_energy_product_kJ_per_m3": 164, "spin_magnetisation_T": 2.08, "orbital_moments_μB": {"spins along c": {"Fe1": 0.055, "Fe2": 0.064, "Fe3": 0.063, "Rh1": 0.068, "Rh2": 0.063}, "spins along a": {"Fe1": 0.055, "Fe2": 0.064, "Fe3": 0.062, "Rh1": 0.063, "Rh2": 0.065}}}, "structure": {"cell": {"a": 5.93, "b": 8.392, "c": 4.188}, "sites": [["Fe", "2a", 0, 0, 0], ["Fe", "4e", 0.25, 0.25, 0], ["Fe", "4h", 0.2427, 0, 0.5], ["Rh", "2b", 0.5, 0, 0], ["Rh", "4j", 0, 0.2509, 0.5]], "relaxed_in": "r²SCAN", "starting_structure": "a calculated one from the Alexandria database"}, "ground_state": {"method": "r²SCAN", "program": "dft", "energy_above_hull_meV_per_atom": 0, "magnetic_order": "ferromagnetic"}, "notes_on_the_results": {"notes": ["Spin–orbit coupling is added to the collinear state by second variation. In r²SCAN the spin moments within atomic spheres are Fe1 2.86, Fe2 3.32, Fe3 3.32, Rh1 1.04, Rh2 1.04 μB. The magnetic atoms are taken to be those of Fe1, Fe2 and Fe3.", "The easiest direction is c. Spins along a cost 0.0112 meV per magnetic atom more, and along b, the hardest, 0.0261. The barrier between the first two is K = 0.086 MJ/m³, to within about 0.034 from the k-points and how they are summed.", "In meV per magnetic atom, the energy along a less that along c is made of +0.0090 from spin–orbit coupling in second variation with smearing, +0.0000 from removing the smearing and +0.0022 from the dipolar fields between the atoms (without a sample's shape). Half the change in each element's spin–orbit energy is Fe +0.0050, Rh +0.0045. That splits what two elements cause together equally between them, and would add up to the first part if second order were exact.", "Orbital moments are means over a site's atoms, projected on orthogonalised (Löwdin) atomic orbitals, in second variation, and positive where parallel to the atom's spin.", "The dipolar part is summed over the spin density of the run without spin–orbit coupling. It leaves out each atom's field on itself, taking an atom to be all the points that lie nearest to it.", "In its projected form, r²SCAN sees the spin density only along the direction that is being tested, so a tilt of the spins away from that direction has no exchange field. Symmetry lets the spins cant when they lie along some of these directions. The projected form leaves out the energy of that canting, which can exceed the whole anisotropy, and reverse its sign.", "The finest k-mesh has 4,096 points. The directions' energies are summed on it by tetrahedra, which have no smearing but converge more slowly with the k-mesh. The density, the spin and orbital moments and the elements' shares have a Gaussian smearing of 0.1 eV. The PAW data and the cutoff, of 561 eV, are the defaults of the DFT code.", "The remaining notes are on the crystal's structure and ground state.", "The ground state leaves out spin–orbit coupling, which is strong on Rh, and can change or remove the moments, and with them the order and any gap."]}, "run_times": {"this_property": ["r²SCAN single point (8 atoms, 512 k-points, spin-polarised): 72 s on 4 vCPUs (Intel Xeon).", "NumPy and SciPy, dipolar sum over the spin density: 5 s on 4 vCPUs (Intel Xeon).", "r²SCAN single point with force-theorem magnetic anisotropy, continued from the converged state (8 atoms, 512 k-points, 4,096-point k-mesh for the non-self-consistent bands, spin-polarised): 13 min on 4 vCPUs (Intel Xeon).", "Together these used 57 vCPU-minutes."]}}